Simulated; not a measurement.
{"formula": "AlVO4", "space_group": "I-4", "property": "point defect", "of": {"defect": "Mo on V's site"}, "method": {"name": "HSE06 supercell at one k-point, with the atoms held where r²SCAN left them after a search in PBEsol, and corrected for its size", "program": "VASP 6.6.1, with our DFT code for the band gap and the permittivities, and pydefect 0.10.1 for the correction"}, "notes": ["Charges from +1 to −1 were calculated, in a supercell of 48 atoms whose images lie 11.1 Å apart. There, at one mean-value k-point, away from Γ, VASP relaxed ten defect structures with PBEsol, and then, with r²SCAN, the best at each charge that the defect held. A relaxation stops, often at its first step in the second functional, once it is predicted to gain under 4 meV more in the first or 8 meV in the second, and that gain is counted. One that runs out of steps may have up to 50 meV left. The size correction (after Kumagai and Oba) uses a static permittivity of 4.4 to 4.5 by axis.", "Only the nearest neighbours are listed, so longer bonds may be left out.", "In such a compound of V, HSE06's gap may be too wide as well as too narrow, and the levels' depths err with it.", "The remaining notes are on the crystal's structure and ground state.", "In our tests on thirteen oxides of pentavalent V, the gap in r²SCAN was from 13% narrower than the measured one to 30% wider, and more often wider."], "caution": "Some of these results are doubtful; see the notes after them.", "structure": {"cell": {"a": 5.547, "c": 7.937}, "sites": [["Al", "2a", 0, 0, 0], ["V", "2c", 0, 0.5, 0.25], ["O", "8g", 0.0438, 0.2536, 0.1267]], "relaxed_in": "r²SCAN", "starting_structure": "a calculated one from the Open Quantum Materials Database"}, "values": {"host_band_gap_eV": 5.02, "stable_charges": [1, 0], "transition_levels": [{"charges": "+1/0", "above_valence_band_eV": 3.67, "below_conduction_band_eV": 1.35}]}, "ground_state": {"method": "r²SCAN", "program": "our DFT code", "energy_above_hull_meV_per_atom": 40, "magnetic_order": "none"}, "notes_on_the_results": {"notes": ["VASP then ran HSE06 on two of the defect's structures and on the perfect cell, with the atoms held. Those are the states that were stable in r²SCAN or might become so, with any other spin that lay lowest in PBEsol but that neither of the two could hold, and the hybrid hasn't tested any other charge. The valence-band top is the perfect cell's highest level, moved by r²SCAN's step from its k-point to the true top, and the gap of 5.0 eV is HSE06's by our DFT code.", "As the Fermi level rises through the gap, the defect's charge goes from +1 to 0. (+1/0) lies 3.67 eV above the valence-band top and 1.35 eV below the conduction-band bottom. No negative state was found to be stable in the gap.", "Counting from the valence-band top, the study from r²SCAN's energies, in the same gap, has (+1/0) at 3.69 eV.", "At a charge of +1, it has 4 O at 1.75 Å, where V had 4 O at 1.70 Å. At a charge of 0, with one unpaired electron and 83% of the atoms' spin on one Mo, it has 4 O at 1.82 Å, where V had 4 O at 1.70 Å.", "Where Mo has a partly filled d or f shell, its levels are less sure, since its structures and spins come from semilocal functionals, and a hybrid too can misplace such a shell. At a charge of −1 the extra electrons spread widely from each of the search's usual starting structures that settled in PBEsol, whose conduction band lies too low. A DX centre isn't ruled out.", "The remaining notes are on the crystal's structure and ground state.", "The crystal's relaxation moved far from the starting structure.", "The crystal lies 40 meV per atom above another structure of this formula, one from the Materials Project in space group P-1."], "on_the_method": {"known_error": "Twenty donors' levels were 0.13 eV from measured ones on average, but the eight deeper than 0.1 eV were 0.3 off and the worst 1.2."}}, "run_times": {"this_property": ["Our DFT code, r²SCAN single point (6 atoms, 4×4×4 k-mesh): 5 s on 4 vCPUs (AMD EPYC).", "Our DFT code, HSE06 single point with band energies (6 atoms, 4×4×4 k-mesh, bands at 1 k-point): 13 s on 16 vCPUs (AMD EPYC).", "Our DFT code, r²SCAN single point with band energies (6 atoms, 6×6×6 k-mesh, bands at 4 k-points): 6 s on 4 vCPUs (AMD EPYC).", "Our DFT code, r²SCAN DFPT Γ-point phonons, permittivity and Born charges with their ground state (6 atoms, 4×4×4 k-mesh, further k-points of its own for the field's response): 20 s on 4 vCPUs (AMD EPYC).", "pydefect, finite-size charge corrections, 11 runs: 2 to 3 s each on 4 vCPUs (AMD EPYC), summing to 23 s.", "Its runs, timed or not, include those on the perfect crystal, and the semilocal search for the defect's structures."]}}